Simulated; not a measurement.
{"material": "Hg₀.₄₃₇₅Mg₀.₅₆₂₅Se/AlAs₀.₂₅Sb₀.₇₅ on Hg₀.₄₃₇₅Mg₀.₅₆₂₅Se(110)", "family": "junctions between semiconductors of different families", "design": {"substrate": "Hg0.4375Mg0.5625Se", "face": "110", "first": "Hg0.4375Mg0.5625Se", "second": "AlAs0.25Sb0.75"}, "junction": "Hg₀.₄₃₇₅Mg₀.₅₆₂₅Se/AlAs₀.₂₅Sb₀.₇₅ on Hg₀.₄₃₇₅Mg₀.₅₆₂₅Se(110)", "substrate": "Hg0.4375Mg0.5625Se", "face": "110", "method": "VASP. Each layer is strained to the substrate's lattice and relaxed in r²SCAN+rVV10. Its band edges are HSE06's, plus the shift that spin–orbit coupling gives the valence edge in r²SCAN. A superlattice of the two, relaxed in r²SCAN, lines them up. An alloy's conduction edge is the centre of its lowest unfolded valley. Its valence edge comes from the centre of its cell's three top levels, split again by the standard three-band formula, with its parents' calculated splitting under this strain and the cell's own strength of spin–orbit coupling.", "check_against_measurements": {"summary": "Against 14 measured junctions between families, the barrier for holes missed by 0.38 eV on average and by up to 0.75. Ten have germanium or its tin alloy as one side, six of them from one laboratory, and all ten steps came out too large in size. Only two join a III–V to a II–VI, and both came out about 0.2 eV too small. The other two, with silicon and copper chloride, came out 0.6 eV too small, and silicon-rich layers were left out of these rules after that was seen. Ten were measured on (001), where the offset depends on the interface's make-up, and all were calculated on (110). Barriers for electrons missed by 0.34 on average, their changes were no better than predicting none, and the gaps weren't scored.", "properties": {"barrier for holes": {"bar": "missed, with values 0.38 eV off on average against a bar of 0.34, though its error in a change is 0.17 where predicting no change has 0.49", "least_change_taken_as_resolved": "0.65 eV"}}, "failed": {"barrier for electrons": "an error in a change of 0.34 eV, against a bar of 0.17 and 0.33 for predicting no change"}}, "limits": "The atoms are at rest and the interfaces abrupt. Each layer is taken as coherent and uniform, whether or not it could be grown so. This method's gaps are mostly too small, by up to about 0.3 eV in cubic III–V compounds, 0.5 in cubic II–VI ones and 0.9 in ZnO, so it can close a narrow gap that is really open. Real interfaces between families mix and dope each other, which is left out. Against the centre of the top levels in cells of 256 atoms, in r²SCAN without spin–orbit coupling, an alloy's valence edge was mostly within 0.04 eV, but up to 0.12 too low in alloys of very unlike anions, whose highest, partly localised level lay up to 0.18 above it. The small cell also mixes the valleys, so the conduction edge can lie 0.3 eV above the cell's lowest level, and is then uncertain by about 0.1.", "definition": "A barrier is the step in energy that a carrier meets in passing from the first layer into the second, as the mean of the superlattice's two interfaces. For electrons it is the second layer's conduction edge less the first's, and for holes the first layer's valence edge less the second's.", "barriers_eV": {"HSE06": {"electrons": 1.075, "holes": -1.085}, "HSE06 with spin–orbit coupling": {"electrons": 1.075, "holes": -1.184}}, "alignment_as_calculated": "of type II, with electrons in the first layer and holes in the second, whose edges lie 0.39 eV apart (within the method's error of touching)", "first_layer": {"material": "Hg0.4375Mg0.5625Se", "cell": "one special quasirandom structure of 32 atoms", "unstrained_a_by_Vegards_law_A": 6.034, "mean_strain_in_plane_percent": 0.0, "strain_along_growth_axis_percent": -0.21, "mean_tensile_stress_in_plane_GPa": -0.0, "mean_bond_lengths_A": {"Hg–Se": 2.669, "Mg–Se": 2.569}, "band_gap_eV": {"HSE06": 1.661, "HSE06 with spin–orbit coupling": 1.576}, "HSE06_valleys_above_conduction_edge_eV": {"Γ": [0.0], "L": [1.44, 1.44, 1.51, 1.51], "X": [2.17, 2.17, 2.2], "Δ": [2.27, 2.27, 2.25]}, "splitting_of_top_two_valence_bands_from_its_parents_under_this_strain_eV": 0.0, "small_cells_own_highest_level_above_the_valence_edge_eV": 0.064, "structure_before_relaxing": {"cell_A": [[8.533, 0.0, 0.0], [0.0, 12.068, 0.0], [0.0, 0.0, 8.533]], "symbols": ["Hg", "Se", "Hg", "Se", "Mg", "Se", "Mg", "Se", "Hg", "Se", "Hg", "Se", "Mg", "Se", "Hg", "Se", "Hg", "Se", "Mg", "Se", "Mg", "Se", "Mg", "Se", "Mg", "Se", "Hg", "Se", "Mg", "Se", "Mg", "Se"], "positions_A": [[0.0, 0.0, 1.067], [0.0, 1.508, 3.2], [2.133, 3.017, 3.2], [2.133, 4.526, 1.067], [0.0, 0.0, 5.333], [0.0, 1.508, 7.467], [2.133, 3.017, 7.467], [2.133, 4.526, 5.333], [0.0, 6.034, 1.067], [0.0, 7.542, 3.2], [2.133, 9.051, 3.2], [2.133, 10.56, 1.067], [0.0, 6.034, 5.333], [0.0, 7.542, 7.467], [2.133, 9.051, 7.467], [2.133, 10.56, 5.333], [4.267, 0.0, 1.067], [4.267, 1.508, 3.2], [6.4, 3.017, 3.2], [6.4, 4.526, 1.067], [4.267, 0.0, 5.333], [4.267, 1.508, 7.467], [6.4, 3.017, 7.467], [6.4, 4.526, 5.333], [4.267, 6.034, 1.067], [4.267, 7.542, 3.2], [6.4, 9.051, 3.2], [6.4, 10.56, 1.067], [4.267, 6.034, 5.333], [4.267, 7.542, 7.467], [6.4, 9.051, 7.467], [6.4, 10.56, 5.333]]}, "structure_after_relaxing": {"cell_A": [[8.533, 0.0, 0.0], [0.0, 12.068, 0.0], [0.0, 0.0, 8.515]], "symbols": ["Hg", "Se", "Hg", "Se", "Mg", "Se", "Mg", "Se", "Hg", "Se", "Hg", "Se", "Mg", "Se", "Hg", "Se", "Hg", "Se", "Mg", "Se", "Mg", "Se", "Mg", "Se", "Mg", "Se", "Hg", "Se", "Mg", "Se", "Mg", "Se"], "positions_A": [[-0.022, 0.073, 1.032], [-0.062, 1.534, 3.262], [2.151, 3.039, 3.256], [2.194, 4.506, 1.018], [-0.007, 0.004, 5.332], [-0.012, 1.598, 7.356], [2.135, 2.996, 7.458], [2.15, 4.594, 5.438], [-0.041, 5.973, 1.024], [-0.003, 7.459, 3.241], [2.137, 9.033, 3.202], [2.136, 10.58, 1.048], [-0.003, 5.977, 5.333], [-0.075, 7.532, 7.369], [2.148, 9.001, 7.419], [2.135, 10.664, 5.318], [4.297, 0.069, 1.025], [4.346, 1.513, 3.263], [6.401, 3.049, 3.202], [6.298, 4.439, 1.048], [4.274, -0.003, 5.329], [4.273, 1.585, 7.347], [6.393, 3.042, 7.408], [6.403, 4.533, 5.308], [4.268, 6.028, 1.068], [4.271, 7.431, 3.211], [6.397, 9.06, 3.256], [6.405, 10.502, 1.019], [4.292, 6.013, 5.343], [4.343, 7.476, 7.456], [6.38, 9.031, 7.436], [6.398, 10.622, 5.42]]}}, "second_layer": {"material": "AlAs0.25Sb0.75", "cell": "one special quasirandom structure of 32 atoms", "unstrained_a_by_Vegards_law_A": 6.04, "mean_strain_in_plane_percent": -0.1, "strain_along_growth_axis_percent": 0.05, "mean_tensile_stress_in_plane_GPa": -0.1, "mean_bond_lengths_A": {"Al–As": 2.502, "Al–Sb": 2.654}, "band_gap_eV": {"HSE06": 1.65, "HSE06 with spin–orbit coupling": 1.468}, "HSE06_valleys_above_conduction_edge_eV": {"X": [0.07, 0.04, 0.0], "Δ": [0.1, 0.09, 0.04], "L": [0.33, 0.35, 0.33, 0.34], "Γ": [0.51]}, "splitting_of_top_two_valence_bands_from_its_parents_under_this_strain_eV": 0.009, "small_cells_own_highest_level_above_the_valence_edge_eV": 0.026, "structure_before_relaxing": {"cell_A": [[8.533, 0.0, 0.0], [0.0, 12.068, 0.0], [0.0, 0.0, 8.547]], "symbols": ["Al", "As", "Al", "As", "Al", "Sb", "Al", "Sb", "Al", "Sb", "Al", "As", "Al", "Sb", "Al", "As", "Al", "Sb", "Al", "Sb", "Al", "Sb", "Al", "Sb", "Al", "Sb", "Al", "Sb", "Al", "Sb", "Al", "Sb"], "positions_A": [[0.0, 0.0, 1.068], [0.0, 1.508, 3.205], [2.133, 3.017, 3.205], [2.133, 4.526, 1.068], [0.0, 0.0, 5.342], [0.0, 1.508, 7.479], [2.133, 3.017, 7.479], [2.133, 4.526, 5.342], [0.0, 6.034, 1.068], [0.0, 7.542, 3.205], [2.133, 9.051, 3.205], [2.133, 10.56, 1.068], [0.0, 6.034, 5.342], [0.0, 7.542, 7.479], [2.133, 9.051, 7.479], [2.133, 10.56, 5.342], [4.267, 0.0, 1.068], [4.267, 1.508, 3.205], [6.4, 3.017, 3.205], [6.4, 4.526, 1.068], [4.267, 0.0, 5.342], [4.267, 1.508, 7.479], [6.4, 3.017, 7.479], [6.4, 4.526, 5.342], [4.267, 6.034, 1.068], [4.267, 7.542, 3.205], [6.4, 9.051, 3.205], [6.4, 10.56, 1.068], [4.267, 6.034, 5.342], [4.267, 7.542, 7.479], [6.4, 9.051, 7.479], [6.4, 10.56, 5.342]]}, "structure_after_relaxing": {"cell_A": [[8.533, 0.0, 0.0], [0.0, 12.068, 0.0], [0.0, 0.0, 8.546]], "symbols": ["Al", "As", "Al", "As", "Al", "Sb", "Al", "Sb", "Al", "Sb", "Al", "As", "Al", "Sb", "Al", "As", "Al", "Sb", "Al", "Sb", "Al", "Sb", "Al", "Sb", "Al", "Sb", "Al", "Sb", "Al", "Sb", "Al", "Sb"], "positions_A": [[0.11, 0.005, 1.166], [0.068, 1.475, 3.184], [2.041, 3.007, 3.107], [2.114, 4.494, 1.097], [0.124, 0.028, 5.236], [0.055, 1.473, 7.49], [2.126, 3.103, 7.588], [2.118, 4.487, 5.324], [0.119, 5.969, 1.07], [0.057, 7.572, 3.182], [2.13, 9.226, 3.204], [2.108, 10.584, 1.085], [0.02, 6.063, 5.342], [0.056, 7.573, 7.502], [2.113, 9.246, 7.477], [2.109, 10.587, 5.322], [4.152, -0.085, 1.075], [4.227, 1.488, 3.188], [6.519, 2.873, 3.195], [6.415, 4.5, 1.089], [4.139, -0.059, 5.333], [4.209, 1.479, 7.494], [6.404, 2.962, 7.481], [6.418, 4.491, 5.316], [4.143, 5.948, 1.086], [4.204, 7.572, 3.183], [6.398, 9.028, 3.188], [6.419, 10.601, 1.084], [4.248, 6.038, 5.327], [4.207, 7.572, 7.501], [6.412, 9.054, 7.493], [6.418, 10.598, 5.324]]}}, "superlattice_before_relaxing": {"cell_A": [[8.533, 0.0, 0.0], [0.0, 12.068, 0.0], [0.0, 0.0, 34.122]], "symbols": ["Hg", "Se", "Hg", "Se", "Mg", "Se", "Mg", "Se", "Hg", "Se", "Hg", "Se", "Mg", "Se", "Hg", "Se", "Hg", "Se", "Mg", "Se", "Mg", "Se", "Mg", "Se", "Mg", "Se", "Hg", "Se", "Mg", "Se", "Mg", "Se", "Hg", "Se", "Hg", "Se", "Mg", "Se", "Mg", "Se", "Hg", "Se", "Hg", "Se", "Mg", "Se", "Hg", "Se", "Hg", "Se", "Mg", "Se", "Mg", "Se", "Mg", "Se", "Mg", "Se", "Hg", "Se", "Mg", "Se", "Mg", "Se", "Al", "As", "Al", "As", "Al", "Sb", "Al", "Sb", "Al", "Sb", "Al", "As", "Al", "Sb", "Al", "As", "Al", "Sb", "Al", "Sb", "Al", "Sb", "Al", "Sb", "Al", "Sb", "Al", "Sb", "Al", "Sb", "Al", "Sb", "Al", "As", "Al", "As", "Al", "Sb", "Al", "Sb", "Al", "Sb", "Al", "As", "Al", "Sb", "Al", "As", "Al", "Sb", "Al", "Sb", "Al", "Sb", "Al", "Sb", "Al", "Sb", "Al", "Sb", "Al", "Sb", "Al", "Sb"], "positions_A": [[8.511, 0.073, 1.032], [8.472, 1.534, 3.262], [2.151, 3.039, 3.256], [2.194, 4.506, 1.018], [8.526, 0.004, 5.332], [8.521, 1.598, 7.356], [2.135, 2.996, 7.458], [2.15, 4.594, 5.438], [8.493, 5.973, 1.024], [8.53, 7.459, 3.241], [2.137, 9.033, 3.202], [2.136, 10.58, 1.048], [8.531, 5.977, 5.333], [8.458, 7.532, 7.369], [2.148, 9.001, 7.419], [2.135, 10.664, 5.318], [4.297, 0.069, 1.025], [4.346, 1.513, 3.263], [6.401, 3.049, 3.202], [6.298, 4.439, 1.048], [4.274, 12.065, 5.329], [4.273, 1.585, 7.347], [6.393, 3.042, 7.408], [6.403, 4.533, 5.308], [4.268, 6.028, 1.068], [4.271, 7.431, 3.211], [6.397, 9.06, 3.256], [6.405, 10.502, 1.019], [4.292, 6.013, 5.343], [4.343, 7.476, 7.456], [6.38, 9.031, 7.436], [6.398, 10.622, 5.42], [8.511, 0.073, 9.547], [8.472, 1.534, 11.777], [2.151, 3.039, 11.772], [2.194, 4.506, 9.533], [8.526, 0.004, 13.847], [8.521, 1.598, 15.871], [2.135, 2.996, 15.973], [2.15, 4.594, 13.953], [8.493, 5.973, 9.539], [8.53, 7.459, 11.756], [2.137, 9.033, 11.717], [2.136, 10.58, 9.563], [8.531, 5.977, 13.848], [8.458, 7.532, 15.884], [2.148, 9.001, 15.934], [2.135, 10.664, 13.833], [4.297, 0.069, 9.54], [4.346, 1.513, 11.778], [6.401, 3.049, 11.718], [6.298, 4.439, 9.563], [4.274, 12.065, 13.844], [4.273, 1.585, 15.863], [6.393, 3.042, 15.923], [6.403, 4.533, 13.823], [4.268, 6.028, 9.584], [4.271, 7.431, 11.726], [6.397, 9.06, 11.771], [6.405, 10.502, 9.535], [4.292, 6.013, 13.858], [4.343, 7.476, 15.971], [6.38, 9.031, 15.951], [6.398, 10.622, 13.935], [0.11, 0.005, 18.196], [0.068, 1.475, 20.214], [2.041, 3.007, 20.137], [2.114, 4.494, 18.127], [0.124, 0.028, 22.267], [0.055, 1.473, 24.52], [2.126, 3.103, 24.619], [2.118, 4.487, 22.355], [0.119, 5.969, 18.101], [0.057, 7.572, 20.212], [2.13, 9.226, 20.234], [2.108, 10.584, 18.116], [0.02, 6.063, 22.372], [0.056, 7.573, 24.533], [2.113, 9.246, 24.507], [2.109, 10.587, 22.352], [4.152, 11.983, 18.105], [4.227, 1.488, 20.218], [6.519, 2.873, 20.226], [6.415, 4.5, 18.12], [4.139, 12.009, 22.364], [4.209, 1.479, 24.524], [6.404, 2.962, 24.511], [6.418, 4.491, 22.346], [4.143, 5.948, 18.117], [4.204, 7.572, 20.213], [6.398, 9.028, 20.218], [6.419, 10.601, 18.115], [4.248, 6.038, 22.357], [4.207, 7.572, 24.531], [6.412, 9.054, 24.524], [6.418, 10.598, 22.354], [0.11, 0.005, 26.742], [0.068, 1.475, 28.76], [2.041, 3.007, 28.683], [2.114, 4.494, 26.673], [0.124, 0.028, 30.813], [0.055, 1.473, 33.066], [2.126, 3.103, 33.164], [2.118, 4.487, 30.901], [0.119, 5.969, 26.646], [0.057, 7.572, 28.758], [2.13, 9.226, 28.78], [2.108, 10.584, 26.661], [0.02, 6.063, 30.918], [0.056, 7.573, 33.078], [2.113, 9.246, 33.053], [2.109, 10.587, 30.898], [4.152, 11.983, 26.651], [4.227, 1.488, 28.764], [6.519, 2.873, 28.771], [6.415, 4.5, 26.665], [4.139, 12.009, 30.909], [4.209, 1.479, 33.07], [6.404, 2.962, 33.057], [6.418, 4.491, 30.892], [4.143, 5.948, 26.662], [4.204, 7.572, 28.759], [6.398, 9.028, 28.764], [6.419, 10.601, 26.66], [4.248, 6.038, 30.903], [4.207, 7.572, 33.077], [6.412, 9.054, 33.07], [6.418, 10.598, 30.9]]}, "superlattice_after_relaxing": {"cell_A": [[8.533, 0.0, 0.0], [0.0, 12.068, 0.0], [0.0, 0.0, 34.122]], "symbols": ["Hg", "Se", "Hg", "Se", "Mg", "Se", "Mg", "Se", "Hg", "Se", "Hg", "Se", "Mg", "Se", "Hg", "Se", "Hg", "Se", "Mg", "Se", "Mg", "Se", "Mg", "Se", "Mg", "Se", "Hg", "Se", "Mg", "Se", "Mg", "Se", "Hg", "Se", "Hg", "Se", "Mg", "Se", "Mg", "Se", "Hg", "Se", "Hg", "Se", "Mg", "Se", "Hg", "Se", "Hg", "Se", "Mg", "Se", "Mg", "Se", "Mg", "Se", "Mg", "Se", "Hg", "Se", "Mg", "Se", "Mg", "Se", "Al", "As", "Al", "As", "Al", "Sb", "Al", "Sb", "Al", "Sb", "Al", "As", "Al", "Sb", "Al", "As", "Al", "Sb", "Al", "Sb", "Al", "Sb", "Al", "Sb", "Al", "Sb", "Al", "Sb", "Al", "Sb", "Al", "Sb", "Al", "As", "Al", "As", "Al", "Sb", "Al", "Sb", "Al", "Sb", "Al", "As", "Al", "Sb", "Al", "As", "Al", "Sb", "Al", "Sb", "Al", "Sb", "Al", "Sb", "Al", "Sb", "Al", "Sb", "Al", "Sb", "Al", "Sb"], "positions_A": [[8.51, 0.047, 0.876], [8.449, 1.298, 3.305], [2.134, 2.741, 3.322], [2.151, 4.404, 1.12], [8.52, -0.203, 5.382], [8.528, 1.383, 7.416], [2.133, 2.797, 7.48], [2.146, 4.383, 5.467], [8.544, 6.154, 0.869], [8.551, 7.242, 3.339], [2.131, 8.83, 3.132], [2.139, 10.449, 0.987], [8.531, 5.763, 5.42], [8.47, 7.337, 7.434], [2.153, 8.836, 7.399], [2.14, 10.469, 5.285], [4.296, 0.073, 0.95], [4.375, 1.324, 3.344], [6.423, 2.859, 3.239], [6.382, 4.374, 1.105], [4.286, 11.86, 5.385], [4.265, 1.374, 7.407], [6.392, 2.815, 7.438], [6.402, 4.331, 5.352], [4.266, 5.889, 1.133], [4.263, 7.226, 3.307], [6.416, 8.802, 3.299], [6.397, 10.402, 1.13], [4.284, 5.796, 5.429], [4.343, 7.285, 7.515], [6.389, 8.829, 7.461], [6.401, 10.414, 5.451], [8.531, -0.131, 9.626], [8.461, 1.325, 11.87], [2.155, 2.806, 11.773], [2.199, 4.294, 9.561], [8.539, -0.231, 13.923], [8.59, 1.381, 16.024], [2.137, 2.959, 16.07], [2.141, 4.38, 13.955], [8.5, 5.772, 9.601], [8.523, 7.244, 11.826], [2.142, 8.811, 11.788], [2.137, 10.351, 9.614], [8.532, 5.774, 13.919], [8.569, 7.373, 15.963], [2.106, 9.202, 16.354], [2.132, 10.432, 13.91], [4.282, -0.139, 9.606], [4.363, 1.306, 11.851], [6.404, 2.857, 11.729], [6.302, 4.232, 9.58], [4.263, 11.823, 13.886], [4.215, 1.372, 15.953], [6.402, 2.818, 15.915], [6.396, 4.33, 13.835], [4.271, 5.817, 9.621], [4.273, 7.201, 11.779], [6.387, 8.848, 11.744], [6.408, 10.314, 9.546], [4.269, 5.804, 13.925], [4.221, 7.368, 16.003], [6.4, 8.797, 15.951], [6.401, 10.395, 13.931], [0.047, 0.167, 18.164], [0.058, 1.667, 20.16], [2.039, 3.208, 20.095], [2.108, 4.628, 18.075], [0.117, 0.207, 22.212], [0.05, 1.662, 24.462], [2.125, 3.288, 24.586], [2.118, 4.671, 22.324], [0.098, 6.061, 18.018], [0.05, 7.752, 20.093], [2.134, 9.39, 20.293], [2.129, 10.875, 18.298], [0.022, 6.255, 22.276], [0.055, 7.753, 24.457], [2.115, 9.425, 24.5], [2.107, 10.773, 22.371], [4.234, 12.154, 18.036], [4.235, 1.684, 20.141], [6.52, 3.081, 20.203], [6.415, 4.589, 18.04], [4.14, 12.19, 22.291], [4.211, 1.666, 24.456], [6.402, 3.155, 24.489], [6.419, 4.686, 22.328], [4.158, 6.026, 18.055], [4.214, 7.746, 20.106], [6.397, 9.232, 20.17], [6.433, 10.692, 17.988], [4.247, 6.228, 22.276], [4.207, 7.749, 24.471], [6.41, 9.236, 24.503], [6.415, 10.772, 22.326], [0.104, 0.192, 26.678], [0.066, 1.663, 28.693], [2.036, 3.204, 28.665], [2.111, 4.68, 26.644], [0.108, 0.204, 30.723], [0.015, 1.724, 32.902], [2.138, 3.236, 33.141], [2.124, 4.684, 30.899], [0.115, 6.154, 26.575], [0.059, 7.759, 28.686], [2.13, 9.418, 28.744], [2.106, 10.776, 26.633], [0.005, 6.235, 30.832], [-0.008, 7.838, 32.908], [2.173, 9.322, 32.95], [2.108, 10.775, 30.864], [4.152, 12.17, 26.585], [4.221, 1.681, 28.695], [6.516, 3.055, 28.767], [6.413, 4.683, 26.656], [4.144, 12.184, 30.818], [4.247, 1.697, 32.938], [6.391, 3.209, 33.105], [6.401, 4.687, 30.896], [4.142, 6.134, 26.611], [4.199, 7.758, 28.711], [6.395, 9.21, 28.772], [6.415, 10.779, 26.653], [4.252, 6.255, 30.874], [4.228, 7.675, 33.098], [6.326, 9.254, 33.131], [6.41, 10.78, 30.928]]}, "run_times": ["r²SCAN+rVV10 relaxation of a strained layer in VASP, 2 runs (32 atoms): 1,167 to 2,539 s each on 16 vCPUs (AMD EPYC, Intel Xeon).", "r²SCAN and HSE06 levels of a strained layer in VASP, 2 runs (32 atoms): 790 to 1,525 s each on 16 vCPUs (AMD EPYC).", "r²SCAN levels of a strained layer, without and with spin–orbit coupling, in VASP, 2 runs (32 atoms): 534 to 567 s each on 16 vCPUs (AMD EPYC).", "r²SCAN relaxation of the superlattice in VASP (128 atoms): 3,267 s on 60 vCPUs (Intel Xeon)."]}